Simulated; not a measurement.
{"title": "A matched pair for the selective deposition of Ru: RuO₄, with BuCCH as the inhibitor, on TiN(100) and on Si₃N₄", "precursor": "RuO₄ [ruthenium tetroxide]", "inhibitor": "BuCCH [1-hexyne]", "co-reactant": "H₂ [hydrogen]", "series": ["Selective deposition: RuO₄ [ruthenium tetroxide], after each inhibitor, on two surfaces. The first is bare TiN(100), and the second is amorphous Si₃N₄ with 4.3 NH₂ and 4.3 NH per nm²"], "method": "Plane-wave PAW DFT, on periodic slabs. Learned potentials quenched any glass and proposed the poses and paths, and r²SCAN+rVV10 refined the lowest, so it gives the structures, bond lengths and charges. The other functionals' energies are single points on those structures, with hybrids only where the slab has a gap. A lower pose or path may exist, and only a few sorts of first reaction were searched. On a layer those were up to three sorts at what is left of the surface, and one attack on the inhibitor.", "known_errors": "Such calculations failed our test of whether they predict a measured selectivity. A kinetic rule, which we fixed beforehand, turned their energies into a call of growth on one surface, on the other, or with no selectivity. It was right for 22 of 50 published cases (44%), where always saying “no selectivity” is right for 25. Of the 25 selective cases it got 6 and had 3 backwards, and it called 9 of the other 25 selective. Where all the functionals agreed it was right for 19 of 38. On 24 further cases it got 11, as does that same guess. This tests the slabs, the energies and that rule together, and says nothing of any one energy's accuracy. The simpler comparisons of rates that are given here weren't tested themselves, and neither they nor the methods' agreement should be read as a forecast of whether or where a film grows. Each surface is one small, ideal patch, which is taken to stay as it is. A rate is that of the most reactive site that was found, however scarce, so a face with few such sites can seem as reactive as one with many. Steps, grain boundaries, dirt, later reactions, the precursor's decomposition in the gas and the growth of nuclei are left out, so a ratio of first steps' rates isn't a film's selectivity. This method's transition states missed our check against measurements: r²SCAN+rVV10 put 18 of 19, mostly of small molecules on silicon and metals, lower against the gas than experiments do, and was off by 0.38 eV on average (76% of their mean size, or 3.7 decades in a rate at 250 °C), and rev-vdW-DF2 by 0.30 eV (59%). A second check judged r²SCAN+rVV10's mean errors by pass marks that we fixed beforehand. Its measurements are mostly of small molecules, and its desorptions mostly of weakly bound ones, near 200 K. The 55 free-energy barriers to desorption from metals were 22% off, mostly too high, which passes, but is no better than guessing one value for all (rev-vdW-DF2 was 30% off, mostly too low, and misses). Without Au and Ag r²SCAN+rVV10's error is 32%, which would miss. The 31 on bare oxides and graphite were 18% off, which passes (rev-vdW-DF2 was 29% off, and misses). The 20 prefactors of desorption were 1.5 decades off, mostly too high, which only just passes, but is no better than guessing one value for all. The 16 free-energy barriers to a first reaction on metals were 26% off, mostly too low, which misses (rev-vdW-DF2 was 26% off, mostly too low, and misses). The 14 free-energy barriers to a layer's decomposition on metals were 51% off, mostly too high, which misses, and is no better than guessing one value for all (rev-vdW-DF2 was 50% off, and misses). The worst was four times too high, in a perfect layer that left its fragments no free site, and 3 more layers gave no value. The 10 chances that a precursor reacts at a collision were 4.2 decades off, too high in 8, which misses, and is no better than guessing one value for all (rev-vdW-DF2 was 4.0 decades off, too high in 8, and misses). About half of those references are our estimates from the dose that saturates a face, whereas the calculation is for its best site. The 12 chances that H₂ or CH₄ reacts at a collision with a metal were 1.6 decades off, too high in 12, which passes (rev-vdW-DF2 was 1.0 decades off, too high in 10, and passes). The 43 full layers' densities were 27% off, which misses. On metals the outcome was right for 42 of 43 molecules that react on heating, and 18 of 27 that leave whole, which misses. Another 5 of its slowest cases hadn't ended. No rate was checked for a precursor of Mo, Ru or Hf, on a native oxide, or for any precursor on a layer. The Si₃N₄ slab isn't in its lowest form. The values here count from the slab as it was prepared, unless they say otherwise.", "definitions": "Energies are electronic ones, in eV, with no zero-point term. A binding energy, a top and a reaction energy count from the surface and the molecule apart, and are negative where they lie lower. A reaction's top is its highest saddle, or what stands in for one, and its products may lie higher still. Its barrier is that top above the whole molecule's bound state, as it's given. No barrier was searched between that state and the gas or a path's start, so the desorption barrier is taken as the binding's size. A reaction's values are those of the site where its path was followed, and its product may lie lower at another. A table of the fastest reaction's rates takes each method's own fastest at each temperature. But on a layer each reaction's way in from the gas was followed too, and gives the top where it's the harder step. A layer's loss counts from the intact layer, with any co-reactant apart. It's that of one of the better-held molecules, so a weaker one may go sooner, and the last ones later. A method that has no value for it is given r²SCAN+rVV10's in the fates. Those and the uptakes are a freshly dosed layer's, before any co-reactant. A star marks what is bound to the surface, and ·H a molecule or ligand that has taken up a hydrogen.", "rates": {"about": "Rates are by transition-state theory, from each named method's energies on r²SCAN+rVV10's structures, with a value for each temperature. The spread is the range of the methods' logarithms. rev-vdW-DF2 and optB88-vdW are close kin, so their agreement shows little. Gases are ideal, with their translation, rigid rotation, symmetry number and spin. Calculated vibrations are r²SCAN+rVV10's harmonic ones, of the whole molecule and of the surface's light atoms that it engages. A small imaginary one counts as real, and any under 50 cm⁻¹ is raised to that. Vibrations from the clean face are r²SCAN+rVV10's harmonic ones for the same sort of state without the inhibitor, so they leave out any entropy that crowding takes. Estimated vibrations come from a rule of ours, which turns a gas's rigid motions into soft vibrations and is fitted to calculated ones, so their prefactors are only typical ones. On 919 calculated states, most of them outside that fit, it misses the free energy's thermal part by 12% on average (about 13-fold in a rate at 280 °C), and by far more with bulky ligands, so it's shifted to match a like calculated state where there is one. Every site is taken to cover 0.2 nm², to match the calculated one, to ignore its neighbours and to trap each molecule that strikes it while it's empty. Desorption follows from that by detailed balance. “At once” marks a constant over kT/h, about 10¹³ s⁻¹, where this theory fails and no spread is given. A reaction's rate is how fast an unreacted site is converted for good, if that were its only reaction. A product can fall back until its by-product leaves, or until a further step uses it up, which is assumed to take a second. Only the time that a site spends unreacted is counted, unless a reaction's note says otherwise, so a rate can exceed that step's. A layer's group that leaves as a molecule counts as lost only once it's in the gas. An H atom that splits off an arriving molecule on a metal is assumed not to return. The rate includes the wait for a molecule, so it can't exceed the collisions, and methods that all reach that limit may still differ on the barrier. Tunnelling, other conformers and a weakly bound molecule's free gliding are left out, so the spread isn't the whole error. These are single steps on an ideal face, and not rates of growth.", "celsius": [150, 250, 350], "pressures_Pa": {"precursor": 10, "inhibitor": 100, "co-reactant": 100}}, "surfaces": {"TiN(100)": {"is": "bare TiN(100)", "work_function_eV": {"r²SCAN+rVV10": 2.79}}, "Si₃N₄": {"is": "amorphous Si₃N₄ with 4.3 NH₂ and 4.3 NH per nm²", "note": "This is one patch of 1.2 nm² of one glass, whose sites differ from each other and from other patches'. Its top has tetrahedra that share an edge, which may be unusually reactive.", "slab's_band_edges_from_the_vacuum_eV": {"r²SCAN+rVV10": {"highest_filled": -4.53, "lowest_empty": -0.76}, "HSE06-D3(BJ)": {"highest_filled": -5.15, "lowest_empty": -0.75}}}}, "precursor_on_the_clean_surfaces": {"TiN(100)": {"cell": "1.16 nm², 104 atoms before the gas, 3×3 k-points and 540 eV", "doubts": ["Some of these results are doubtful; see the notes after them."], "whole_molecule": {"held_by": "4 bonds between its O and the face's Ti and 1 bond between its Ru and the face's N", "shortest_distances_Å": {"its O to the face's Ti": 1.73, "its Ru to the face's N": 1.98}, "its_most_stretched_bond": "Ru–O, by 22%", "bader_charge_of_the_bound_molecule_e": -2.63, "binding_energy_eV": {"r²SCAN+rVV10": -8.75, "rev-vdW-DF2": -7.29, "optB88-vdW": -7.72, "spread": "1.46 eV (17%)"}, "vibrations": "calculated", "desorption": {"log10_rate_constant_per_second": {"r²SCAN+rVV10": [-85.8, -66.1, -52.7], "rev-vdW-DF2": [-68.4, -51.9, -40.8], "optB88-vdW": [-73.5, -56.1, -44.3], "spread": [17.4, 14.2, 11.9]}}}, "fastest_reaction_by_r²SCAN+rVV10_at_250_C": {"equation": "RuO₄ → RuO₂* + O* + O*, in which further bonds part too", "doubts": ["Some of these results are doubtful; see the notes after them."], "sort": "scission of its Ru–O bond", "lengths_at_its_top_Å": {"Ru–O, parting": 2.93}, "bader_charge_of_the_gas's_atoms_at_its_end_e": -3.13, "reaction_energy_eV": {"r²SCAN+rVV10": -7.85, "rev-vdW-DF2": -6.43, "optB88-vdW": -6.95, "spread": "1.42 eV (18%)"}, "vibrations": "calculated", "notes_on_the_results": {"doubts": ["By r²SCAN+rVV10 at 250 °C its product mostly falls back, so its rate rests on the assumed further step, and would be higher if that is quicker.", "One of its bonds parts where no saddle was located, so its saddle is that of another stage.", "Bonds other than its own changed too, and the energies include that."]}}, "notes_on_the_results": {"doubts": ["The bound molecule has a bond far longer than in the gas (Ru–O, by 22%), so it's only loosely called whole."]}}, "Si₃N₄": {"cell": "1.16 nm², 105 atoms before the gas, 1×1 k-points and 540 eV", "doubts": ["Some of these results are doubtful; see the notes after them."], "whole_molecule": {"held_by": "2 bonds between its O and the face's Si and 2 bonds between its Ru and the face's N", "shortest_distances_Å": {"its O to the face's Si": 1.71, "its Ru to the face's N": 2.25}, "its_most_stretched_bond": "Ru–O, by 12%", "bader_charge_of_the_bound_molecule_e": -1.37, "binding_energy_eV": {"r²SCAN+rVV10": -1.02, "rev-vdW-DF2": -0.7, "optB88-vdW": -0.89, "HSE06-D3(BJ)": -0.78, "spread": "0.32 eV (31%)"}, "vibrations": "calculated", "desorption": {"log10_rate_constant_per_second": {"r²SCAN+rVV10": [6.9, 9.0, 10.4], "rev-vdW-DF2": [10.8, 12.2, 13.1], "optB88-vdW": [8.5, 10.3, 11.5], "HSE06-D3(BJ)": [9.8, 11.4, 12.4], "spread": [3.9, 3.2, 2.7]}}}, "fastest_reaction_by_r²SCAN+rVV10_at_250_C": {"equation": "RuO₄ → RuO₄*, with new covalent bonds", "doubts": ["Some of these results are doubtful; see the notes after them."], "sort": "a reaction in which the face's Si–N bond parts", "lengths_at_its_top_Å": {"Si–N, parting": 2.58, "O–N, forming": 2.94, "O–Si, forming": 3.66}, "bader_charge_of_the_gas's_atoms_at_its_end_e": -1.26, "reaction_energy_eV": {"r²SCAN+rVV10": -1.44, "rev-vdW-DF2": -0.91, "optB88-vdW": -1.12, "HSE06-D3(BJ)": -1.99, "spread": "1.08 eV (75%)"}, "vibrations": "calculated and estimated", "notes_on_the_results": {"doubts": ["Its top has no imaginary vibration among the atoms that were moved, so it's very flat, or needs more of the face to move.", "Its reaction energy is that of a lower form of the product, to which no way was calculated."]}}, "other_reactions": [{"equation": "N–H* + RuO₄ → N–RuO₃(OH)*", "doubts": ["Some of these results are doubtful; see the notes after them."], "r²SCAN+rVV10": {"reaction_energy_eV": -0.33}, "notes_on_the_results": {"doubts": ["At 250 °C its product mostly falls back.", "The total spin changes on its way, and that crossing wasn't calculated.", "A path with a saddle 0.94 eV lower was passed over, for its poorer product or its other stages."]}}], "notes_on_the_results": {"doubts": ["In r²SCAN+rVV10 both the bound molecule and the face have gained spin, so an electron has probably moved between them, and the binding includes that.", "D3's coefficients for Ru switch near these structures, by a step of about 0.11 eV for each such atom, so HSE06-D3(BJ)'s values are less sure.", "The program warned of the electronic state or energy of the bound molecule (changed order)."]}}}, "inhibitor_on_the_clean_surfaces": {"TiN(100)": {"cell": "1.16 nm², 104 atoms before the gas, 3×3 k-points and 510 eV", "whole_molecule": {"held_by": "2 bonds between its C and the face's Ti", "shortest_distances_Å": {"its C to the face's Ti": 2.14}, "its_most_stretched_bond": "C–C, by 12%", "bader_charge_of_the_bound_molecule_e": -1.0, "binding_energy_eV": {"r²SCAN+rVV10": -1.17, "rev-vdW-DF2": -0.79, "optB88-vdW": -1.0, "spread": "0.38 eV (32%)"}, "vibrations": "calculated", "desorption": {"log10_prefactor_per_second_at_250_C": 19.0, "log10_rate_constant_per_second": {"r²SCAN+rVV10": [5.3, 7.9, 9.7], "rev-vdW-DF2": [9.9, 11.7, 12.8], "optB88-vdW": [7.4, 9.6, 11.1], "spread": [4.6, 3.8, 3.1]}}}, "fastest_reaction_by_r²SCAN+rVV10_at_250_C": {"equation": "BuCCH → C₆H₉* + H*, by C–H scission, on the face's metal atoms", "doubts": ["Some of these results are doubtful; see the notes after them."], "sort": "scission of its C–H bond on the face's metal atoms", "lengths_at_its_top_Å": {"C–H, parting": 1.66}, "bader_charge_of_the_gas's_atoms_at_its_end_e": -1.18, "reaction_energy_eV": {"r²SCAN+rVV10": -0.65, "rev-vdW-DF2": -0.25, "optB88-vdW": -0.5, "spread": "0.40 eV (62%)"}, "vibrations": "calculated", "log10_prefactor_per_second_at_250_C": 14.1, "notes_on_the_results": {"doubts": ["By r²SCAN+rVV10 at 250 °C its H could return within a second, so its rate holds only if that H is carried off.", "Its reaction energy is that of a lower form of the product, to which no way was calculated."]}}, "other_reactions": [{"equation": "BuCCH → C₆H₁₀*, with new covalent bonds", "r²SCAN+rVV10": {"reaction_energy_eV": -1.01}, "notes_on_the_results": {"doubts": ["At 250 °C its product mostly falls back."]}}, {"equation": "BuCCH → C₆H₉* + H*, by C–H scission, with the H going to the face's N", "r²SCAN+rVV10": {"reaction_energy_eV": -0.3}, "notes_on_the_results": {"doubts": ["At 250 °C its product mostly falls back."]}}]}, "Si₃N₄": {"cell": "1.16 nm², 105 atoms before the gas, 1×1 k-points and 510 eV", "whole_molecule": {"held_by": "no bond or hydrogen bond, going by distances", "shortest_distances_Å": {"its H to the face's N": 2.19}, "bader_charge_of_the_bound_molecule_e": -0.01, "binding_energy_eV": {"r²SCAN+rVV10": -0.79, "rev-vdW-DF2": -0.71, "optB88-vdW": -0.87, "HSE06-D3(BJ)": -0.87, "ωB97M-V": -0.83, "spread": "0.16 eV (20%)"}, "vibrations": "calculated", "desorption": {"log10_prefactor_per_second_at_250_C": 17.2, "log10_rate_constant_per_second": {"r²SCAN+rVV10": [8.9, 10.5, 11.6], "rev-vdW-DF2": [10.0, 11.4, 12.3], "optB88-vdW": [8.0, 9.8, 11.0], "HSE06-D3(BJ)": [8.0, 9.8, 11.0], "ωB97M-V": [8.5, 10.2, 11.3], "spread": [2.0, 1.6, 1.3]}}}, "fastest_reaction_by_r²SCAN+rVV10_at_250_C": {"equation": "BuCCH → C₆H₉* + H*, by C–H scission, opening one of the face's Si–N bonds", "sort": "scission of its C–H bond", "lengths_at_its_top_Å": {"C–H, parting": 2.02, "N–Si, parting": 1.9, "H–N, forming": 1.02, "C–Si, forming": 2.63}, "bader_charge_of_the_gas's_atoms_at_its_end_e": -0.46, "reaction_energy_eV": {"r²SCAN+rVV10": -0.55, "rev-vdW-DF2": -0.46, "optB88-vdW": -0.62, "HSE06-D3(BJ)": -0.58, "ωB97M-V": -0.5, "spread": "0.16 eV (29%)"}, "vibrations": "calculated", "log10_prefactor_per_second_at_250_C": 12.1}, "other_reactions": [{"equation": "N–H* + BuCCH → N–(BuCCH·H)*", "r²SCAN+rVV10": {"reaction_energy_eV": -1.89}}, {"equation": "NH₂* + BuCCH → C₆H₉* + NH₃", "r²SCAN+rVV10": {"reaction_energy_with_the_by_product_in_the_gas_eV": 0.01}}, {"equation": "BuCCH → C₆H₁₀*, with new covalent bonds", "r²SCAN+rVV10": {"reaction_energy_eV": -1.77}}]}}, "inhibitor_layers": {"TiN(100)": {"form": "a layer of C₆H₉ from BuCCH, held by C–Ti bonds (BuCCH → C₆H₉* + ½ H₂)", "doubts": ["Some of these results are doubtful; see the notes after them."], "molecules_in_the_cell": 10, "molecules_per_nm2": 5.6, "height_Å": 8.6, "bonds_to_the_face": {"C–Ti": {"for_each_molecule": 1.0, "mean_Å": 2.06}}, "share_of_the_face_hidden_from_above": 1.0, "widest_opening_from_above_Å": 0.0, "widest_opening_with_one_missing_Å": 0.3, "energy_of_adding_the_first_eV": {"r²SCAN+rVV10": -0.82, "rev-vdW-DF2": -0.55, "optB88-vdW": -0.74, "spread": "0.27 eV (33%)"}, "loss_by_H₂": {"equation": "C₆H₉* + H₂ → BuCCH + H*", "note": "In r²SCAN+rVV10 its top is crossed far faster than this, and the rate is set by the escape of what leaves.", "reaction_energy_with_the_by_product_adsorbed_eV": {"r²SCAN+rVV10": 0.14, "rev-vdW-DF2": 0.19, "optB88-vdW": 0.2, "spread": "0.06 eV (43%)"}, "reaction_energy_with_the_by_product_in_the_gas_eV": {"r²SCAN+rVV10": 1.56, "rev-vdW-DF2": 1.41, "optB88-vdW": 1.79, "spread": "0.38 eV (24%)"}, "the_same_with_the_product_settled_to_a_lower_form_which_the_rates_do_not_use_eV": {"r²SCAN+rVV10": 1.07, "rev-vdW-DF2": 0.91, "optB88-vdW": 1.22, "spread": "0.31 eV (29%)"}, "vibrations": "calculated"}, "notes_on_the_results": {"doubts": ["At 200 °C, with the inhibitor at 100 Pa and what it gives off at 0.1 Pa, this layer's free energy is about 0.5 eV a cell above that of a layer of 6 molecules, by r²SCAN+rVV10 and a lone molecule's thermal terms. So it would fill only with more of the inhibitor, or less of that gas.", "The program warned of the cell with 7 molecules (density in vacuum).", "The program warned of the cell with 8 molecules (density in vacuum).", "The program warned of the cell with 9 molecules (density in vacuum).", "The program warned of the cell with 10 molecules (density in vacuum).", "The program warned of the cell with 11 molecules (density in vacuum).", "The program warned of the layer with a hole (density in vacuum)."]}}, "Si₃N₄": {"no_layer": "No layer was built, since by r²SCAN+rVV10 the whole molecule leaves within a second even at 100 °C, and no reaction that was found would leave a lasting product within an hour at 1 kPa and up to 400 °C."}}, "precursor_on_a_full_layer": {"TiN(100)": {"cell": "1.78 nm², with 310 atoms in the slab and its layer, 2×2 k-points and a cutoff of 540 eV", "doubts": ["Some of these results are doubtful; see the notes after them."], "whole_molecule": {"held_by": "the charge that it has traded with the surface, with no bond or hydrogen bond, going by distances", "shortest_distances_Å": {"its Ru to an inhibitor's H": 3.05}, "height_of_its_Ru_above_the_undisturbed_layer's_highest_heavy_atom_Å": 2.1, "bader_charge_of_the_bound_molecule_e": -0.43, "binding_energy_eV": {"r²SCAN+rVV10": -0.82, "rev-vdW-DF2": -0.69, "optB88-vdW": -0.85, "spread": "0.16 eV (20%)"}, "vibrations": "estimated", "desorption": {"log10_prefactor_per_second_at_250_C": 15.4, "log10_rate_constant_per_second": {"r²SCAN+rVV10": [7.0, 8.6, 9.7], "rev-vdW-DF2": [8.5, 9.8, 10.7], "optB88-vdW": [6.7, 8.3, 9.5], "spread": [1.8, 1.5, 1.2]}}}, "notes_on_the_results": {"doubts": ["The whole precursor binds more strongly once it has entered between the inhibitors, which is listed as a reaction.", "The bound precursor is partly or wholly an ion, with no bond to the face or the layer. Such ions repel, so this binding holds only for about one to a cell, and doesn't show that they would fill the sites. No hybrid checked that transfer of charge, which semilocal functionals tend to overstate."]}}}, "precursor_on_a_layer_with_one_molecule_missing": {"TiN(100)": {"cell": "1.78 nm², with 295 atoms in the slab and its layer, 2×2 k-points and a cutoff of 540 eV", "doubts": ["Some of these results are doubtful; see the notes after them."], "whole_molecule": {"held_by": "the charge that it has traded with the surface, with no bond or hydrogen bond, going by distances", "shortest_distances_Å": {"its Ru to an inhibitor's H": 2.95}, "height_of_its_Ru_above_the_undisturbed_layer's_highest_heavy_atom_Å": -0.5, "bader_charge_of_the_bound_molecule_e": -0.65, "binding_energy_eV": {"r²SCAN+rVV10": -1.23, "rev-vdW-DF2": -0.94, "optB88-vdW": -1.18, "spread": "0.29 eV (24%)"}, "vibrations": "estimated", "desorption": {"log10_prefactor_per_second_at_250_C": 15.4, "log10_rate_constant_per_second": {"r²SCAN+rVV10": [2.1, 4.7, 6.4], "rev-vdW-DF2": [5.6, 7.5, 8.7], "optB88-vdW": [2.6, 5.1, 6.7], "spread": [3.5, 2.8, 2.3]}}}, "fastest_reaction_by_r²SCAN+rVV10_at_250_C": {"equation": "[C₆H₉]* + RuO₄ → [C₆H₉]O₂RuO₂*, where the inhibitor's group is in square brackets", "doubts": ["Some of these results are doubtful; see the notes after them."], "sort": "an attack across one of the inhibitor's π bonds", "lengths_at_its_top_Å": {"C–O, forming": 3.21}, "reaction_energy_eV": {"r²SCAN+rVV10": -5.02, "rev-vdW-DF2": -4.03, "optB88-vdW": -4.17, "spread": "0.99 eV (20%)"}, "vibrations": "estimated", "notes_on_the_results": {"doubts": ["Other bonds changed too, or an inhibitor was pushed up, and the energies include that."]}}, "notes_on_the_results": {"doubts": ["The bound precursor is partly or wholly an ion, with no bond to the face or the layer. Such ions repel, so this binding holds only for about one to a cell, and doesn't show that they would fill the sites. No hybrid checked that transfer of charge, which semilocal functionals tend to overstate.", "The search took the layer to a lower form. Relaxed alone in r²SCAN+rVV10, it lies 0.06 eV lower for the bound precursor, and that energy counts from it. No barrier to the layer's change was calculated."]}}}, "comparison": {"about": "These are calculated steps on ideal slabs, and no forecast of whether or where a film grows, even where the methods agree. A rule that we built on such steps called 22 of 50 published cases of selective deposition rightly (44%), where always saying “no selectivity” gets 25. What follows comes from the same states as the rates above. The precursor's uptake is how often an empty site gains it for at least a second. Where the bound molecule stays that long, every collision is assumed to count, less any that a calculated saddle before that state turns back. Otherwise it's the collisions times the chance of its likeliest reaction that leaves its central atom there. It has a range where a product can fall back or carry that atom off, or where the whole molecule, if it ignored its neighbours, would fill most sites but leaves within a second, as the further step that uses that state up takes a second or no time. Where r²SCAN+rVV10 has a by-product leave within that second, its calculated exit is the further step, and gives no range. By our own criterion the inhibitor stays where a lone molecule takes the layer's form within 100 s at 100 Pa, and then can't return to the gas within a second. A form that loses an H to a metal, or an acidic one to a bare metallic nitride's N or a metal's adsorbed O (whose hop to the metal is assumed), stays instead unless it's over 0.2 eV uphill in free energy, with that H adsorbed or gone as H₂ at 0.1 Pa, and always where we lack the H's energy. The layer is then taken to be complete, unless heat removes one of its molecules, or takes one over the top of a scission on a metal (other than a β hydrogen's), within a second, which may only thin it, and the precursor then has no rate. Nor has it where a form that wouldn't last crosses such a top, or loses one of two fragments other than H, sooner than it returns to the gas. Otherwise, where no form stays the surface is taken to be clean, though a few molecules may still break there, and where only another form does, whose layer wasn't calculated, the precursor has no rate. A layer is full by our own cut-off on what a further molecule gains, and a missing molecule's site is as it was before the inhibitor came. Further bonds, cross-links and reactions of a molecule's leftover ligands are left out, and only a few sorts of loss were searched. A form that has given off a by-product is assumed not to return, though on a hydroxylated oxide it might, by taking a neighbouring OH's proton.", "the_inhibitor's_fate": {"TiN(100)": {"note": "These leave out its decomposition, which has no calculated rate.", "r²SCAN+rVV10": ["stays but may not fill its layer", "stays but may not fill its layer", "stays but may not fill its layer"], "rev-vdW-DF2": ["reacts too slowly to stay", "stays but may not fill its layer", "stays only if its by-product can't return"], "optB88-vdW": ["stays unless it decomposes", "stays unless it decomposes", "stays but may not fill its layer"]}, "Si₃N₄": {"r²SCAN+rVV10": ["reacts too slowly to stay", "reacts too slowly to stay", "reacts too slowly to stay"], "rev-vdW-DF2": ["reacts too slowly to stay", "reacts too slowly to stay", "reacts too slowly to stay"], "optB88-vdW": ["reacts too slowly to stay", "reacts too slowly to stay", "reacts too slowly to stay"], "HSE06-D3(BJ)": ["reacts too slowly to stay", "reacts too slowly to stay", "reacts too slowly to stay"], "ωB97M-V": ["reacts too slowly to stay", "reacts too slowly to stay", "reacts too slowly to stay"]}}, "log10_of_the_precursor's_uptake_on_TiN(100)_over_that_on_Si₃N₄": {"without the inhibitor": {"r²SCAN+rVV10": ["7.5 to 10.4", "6.9 to 9.2", "6.4 to 8.4"], "rev-vdW-DF2": [9.5, 9.0, "7.8 to 10.1"], "optB88-vdW": [7.9, 7.3, "6.7 to 8.4"], "spread": [2.5, 2.1, 1.7]}}, "at_250_C": {"the inhibitor": "By r²SCAN+rVV10, on TiN(100) the inhibitor stays but may not fill its layer, and on Si₃N₄ it reacts too slowly to stay. On TiN(100) the layer's form lasts only if the H that it loses is carried off. On TiN(100) the full layer's free energy is about 0.7 eV a cell above that of 6 of its 10 molecules, with its by-product at 0.1 Pa, so it may not fill. On TiN(100) no rate is given for the layer's loss by heat.", "without the inhibitor": "By r²SCAN+rVV10, on TiN(100) the precursor binds by 8.8 eV and stays, and is assumed to be taken up at every collision, which is an upper limit, as any barrier on its way in is left out. On TiN(100) its bound state already has a bond far longer than in the gas, and so is partly reacted. On Si₃N₄ the precursor is taken up by reacting (RuO₄ → RuO₄*, with new covalent bonds), at about 10^-5 s⁻¹, or at about 10^-3 s⁻¹ if the product of another path (N–H* + RuO₄ → N–RuO₃(OH)*), which can fall back, is used up at once. Its calculated uptake is at least tenfold faster on TiN(100) by all 3 methods."}}, "run_times": {"about": "Measured hours of all the calculations that this pair draws on, most of which other records share. A card is a GPU.", "programs": ["dft", "dft", "PET-MAD-S 1.6.0", "dft-python", "simple-dftd3 1.7"], "r²SCAN+rVV10": {"core_hours": 2229.83}, "rev-vdW-DF2": {"core_hours": 212.37}, "optB88-vdW": {"core_hours": 340.29}, "HSE06-D3(BJ)": {"core_hours": 14.07, "card_hours": 0.08}, "ωB97M-V": {"core_hours": 49.08, "card_hours": 0.02}, "searches, and other runs": {"core_hours": 788.62, "card_hours": 0.29}}}